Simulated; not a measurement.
{"formula": "K3As2Br9", "space_group": "P-3m1", "property": "effective masses", "method": {"name": "r²SCAN+rVV10 without spin–orbit coupling or phonons, as the bare bands' conductivity masses, averaged over each edge's carriers at 300 K", "program": "The DFT code and BoltzTraP2 26.3.1", "known_error": "In our tests against HSE06 with spin–orbit coupling, r²SCAN's mean masses were 8% off for the electrons of 12 semiconductors and 13% off for the holes of nine, which were mostly too light."}, "notes": ["A carrier's mass is the harmonic mean over directions.", "The distance to the next band is the least at one k-point, among the states within 0.1 eV of the edge.", "Coordinates of k are in the reciprocal axes of the conventional cell.", "The remaining notes are on the crystal's structure and ground state.", "The gap of a halide in r²SCAN+rVV10 is typically 25 to 35% too narrow, by our tests."], "values": {"electron_mass_mₑ": 0.34, "electron_masses_by_direction_mₑ": {"in the ab plane": 0.32, "along c": 0.39}, "electron_density_of_states_mass_mₑ": 0.36, "effective_density_of_conduction_states_at_300_K_per_cm3": 5.5e+18, "conduction_bottom_at": "Γ", "distance_to_the_next_conduction_band_eV": 0.77, "hole_mass_mₑ": 1.0, "hole_masses_by_direction_mₑ": {"in the ab plane": 2.3, "along c": 0.48}, "hole_density_of_states_mass_mₑ": 2.8, "effective_density_of_valence_states_at_300_K_per_cm3": 1.2e+20, "valence_top_at": "near k = (0.06, 0.11, 0.03)", "distance_to_the_next_valence_band_eV": 0.6}, "structure": {"cell": {"a": 7.446, "c": 9.195}, "sites": [["K", "1a", 0, 0, 0], ["K", "2d", "1/3", "2/3", 0.3152], ["As", "2d", "1/3", "2/3", 0.8081], ["Br", "3e", 0.5, 0, 0], ["Br", "6i", 0.1696, 0.8304, 0.6637]], "relaxed_in": "r²SCAN+rVV10", "starting_structure": "a calculated one, made by putting other elements into a structure from the Materials Project or the Crystallography Open Database and relaxing it with the learned potential PET-OMat"}, "ground_state": {"method": "r²SCAN+rVV10", "program": "dft", "energy_above_hull_meV_per_atom": 10, "magnetic_order": "none"}, "notes_on_the_results": {"notes": ["The remaining notes are on the crystal's structure and ground state.", "The crystal lies 10 meV per atom above another structure of this formula, one built by analogy with a form of K₃Mo₂Br₉, in space group P6_3/m."]}, "run_times": {"this_property": ["r²SCAN+rVV10 single point with band energies, 6 runs (14 atoms, 18 k-points): from 8 s (bands at 24 k-points) to 36 s (bands at 320 k-points) on 16 vCPUs (Intel Xeon), summing to 1.7 min.", "r²SCAN+rVV10 single point with band energies (14 atoms, 18 k-points, bands at 1 k-point): 10 s on 4 vCPUs (Intel Xeon).", "BoltzTraP2, band interpolation and Boltzmann transport (14 atoms, 5 bands, 470 irreducible k-points): 9 s on 4 vCPUs (AMD EPYC).", "Together these used 29 vCPU-minutes."]}}